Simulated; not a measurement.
{"formula": "Cu2O3", "space_group": "Fdd2", "property": "Bader charges", "method": {"name": "r²SCAN, with Bader's analysis of the density", "program": "our DFT code", "known_error": "In our tests on over 100 crystals, our DFT code's and VASP's mean charges of an element differed by 0.01 e in the median, and by about 0.3 e at most, in perchlorates, where our DFT code's match a calculation with all the electrons."}, "notes": ["Sites are numbered by element in the order of the structure's list, and are given only where an element's atoms differ by 0.05 e or more.", "A Bader charge is not an oxidation state: in a salt it's usually smaller, and in an alloy it also counts how the atoms share the space.", "Our own script averages the atoms' charges, and gives any maximum of the density on a bond between two like atoms of a non-metal or metalloid to those atoms."], "caution": "The crystal's structure or ground state is in some doubt; see the notes after the results.", "structure": {"cell": {"a": 9.577, "b": 11.875, "c": 3.446}, "sites": [["Cu", "16b", 0.1165, 0.2031, 0], ["O", "8a", 0, 0, 0.0763], ["O", "16b", 0.018, 0.3318, 0.1223]], "relaxed_in": "r²SCAN", "starting_structure": "a calculated one from the Alexandria database"}, "values": {"mean_charges_e": {"Cu": 1.34, "O": -0.9}, "charges_of_unlike_sites_e": {"O1": -0.86, "O2": -0.91}, "mean_basin_volumes_Å3": {"Cu": 8.6, "O": 10.6}}, "ground_state": {"method": "r²SCAN", "program": "our DFT code", "energy_above_hull_meV_per_atom": 73, "magnetic_order": "none"}, "notes_on_the_results": {"notes": ["The remaining notes are on the crystal's structure and ground state.", "In r²SCAN, a gap as narrow as this crystal's is often half the real one, or less."]}, "run_times": {"this_property": ["Our DFT code, r²SCAN single point with Bader charges (10 atoms, 384 k-points): 22 s on 4 vCPUs (AMD EPYC)."]}}